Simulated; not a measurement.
{"material": "amorphous Ta₆₅Zr₂₇Si₈ oxide", "family": "amorphous high-κ oxides", "design": {"base": "Ta", "second": "Zr", "second_percent": 27, "third": "Si", "third_percent": 8, "fourth": null, "fourth_percent": 0, "nitrogen": 0}, "nominal_atomic_percent": {"O": 69.92, "Si": 2.41, "Ta": 19.55, "Zr": 8.12}, "method": "One cell of this glass, which learned potentials quenched from the melt and DFT then relaxed. One cell's values scatter about the glass's. Springs kept the hot anions from pairing. So fast a quench leaves more disorder than a real glass has, and the composition may really crystallise or unmix. VASP then calculated the cells in r²SCAN+rVV10 at one k-point, without spin. A cell counts as relaxed if no force is over 0.15 eV/Å. A learned potential proposes how the ions follow a strain or a field, and directions in which it slides are pinned. That can leave one cell's modulus a fifth too high. The moduli are Voigt's averages, an upper bound. Neighbours are counted within 1.32 times the cation's usual distance to its three nearest anions, and their means are over the cations. The mean bond length averages each kind of bond's median. The formation energy is from the elements' crystals and molecules, whose runs had their own cutoff and k-meshes, with no correction. The electrons' responses are plain r²SCAN's. The spectrum is of independent electrons on a finer mesh, with the empty bands raised by HSE06's shift. Tauc's line is fitted where α is 30,000 to 200,000 per cm, and no gap is given where it ends well below the cells' lowest transitions. The index is at 633 nm, from ε∞ in a finite field, with that spectrum's dispersion.", "check_against_measurements": {"summary": "Against measurements on dense films and bulk glasses of oxides and oxynitrides, this method's mean error, and its root-mean-square error in a change, were: density 1% low and 5% (45 cases); Young's modulus 18% low and 21% (29 cases); index 1% high and 3% (34 cases); dielectric constant κ 3% low and 37% (76 cases); Tauc gap 13% low and 23% (31 cases, and 1 with no value). Over amorphous materials of all sorts, they were 1% high and 2% for 50 bond lengths, and 1% high and 13% for 53 coordination numbers. No formation energy or thermal conductivity was compared.", "properties": {"density": {"bar": "met", "least_change_taken_as_resolved": "12%"}, "Young's modulus": {"bar": "missed, with an error in a change of 21% (23% among films), against a bar of 11% and 64% for predicting no change", "least_change_taken_as_resolved": "26%"}, "refractive index": {"bar": "missed, with an error in a change of 4.1% among films, against a bar of 3.5% and 19% for predicting no change", "least_change_taken_as_resolved": "7%"}, "dielectric constant κ": {"bar": "missed, with an error in a change of 37% (45% among films), against a bar of 15% and 90% for predicting no change", "least_change_taken_as_resolved": "57%"}, "Tauc gap": {"bar": "missed, with an error in a change of 23%, against a bar of 9% and 39% for predicting no change", "least_change_taken_as_resolved": "26%"}, "mean bond length": {"bar": "missed, with an error in a change of 2.7% among films, against a bar of 2% and 22% for predicting no change", "least_change_taken_as_resolved": "4%"}, "mean coordination number": {"bar": "missed, with an error in a change of 13% (15% among films), against a bar of 10% and 69% for predicting no change", "least_change_taken_as_resolved": "17%"}}}, "atoms_in_the_cell": {"O": 70, "Si": 2, "Ta": 20, "Zr": 8}, "density_g_per_cm3": 6.9, "youngs_modulus_gpa": 92.407, "mean_coordination": 5.8, "mean_bond_length_angstrom": 1.989, "formation_energy_ev_per_atom": -3.141, "static_dielectric_constant": 20.412, "refractive_index": 2.114, "tauc_gap_ev": 4.648, "bulk_modulus_gpa": 82.923, "shear_modulus_gpa": 35.155, "electronic_dielectric_constant": 4.293, "hse06_gap_between_levels_at_gamma_ev": 4.638, "failures": [], "structure_from_the_learned_potential": {"cubic_cell_side_angstrom": 11.141, "positions_angstrom": {"O": [[10.305, 2.233, 6.981], [2.618, 9.289, 11.097], [3.496, 3.271, 5.468], [5.052, 5.752, 10.005], [5.995, 2.016, 0.542], [1.492, 0.516, 9.346], [5.046, 7.197, 2.146], [6.908, 2.415, 4.386], [8.326, 3.598, 2.03], [6.247, 4.176, 6.613], [1.106, 0.541, 1.649], [5.936, 4.359, 3.264], [2.58, 4.072, 10.574], [10.178, 7.683, 4.848], [9.988, 0.821, 4.661], [1.392, 4.751, 5.979], [8.61, 10.091, 0.3], [1.641, 7.683, 5.649], [7.701, 8.15, 1.961], [9.429, 7.681, 7.506], [9.981, 9.844, 2.585], [4.895, 1.328, 2.631], [5.805, 3.441, 9.211], [7.275, 6.343, 0.226], [2.943, 6.627, 0.61], [3.169, 9.494, 8.517], [7.915, 9.032, 4.554], [9.602, 11.095, 8.468], [0.082, 10.079, 11.016], [7.379, 5.789, 8.656], [9.361, 1.172, 11.132], [3.374, 4.769, 8.001], [0.501, 6.671, 10.733], [7.138, 9.678, 9.385], [6.726, 6.894, 5.803], [5.663, 9.336, 7.155], [0.28, 2.675, 10.848], [5.273, 1.419, 6.665], [8.233, 6.242, 3.436], [0.9, 2.408, 4.335], [2.792, 2.819, 2.686], [3.333, 10.459, 2.376], [3.667, 2.206, 8.812], [5.707, 9.956, 1.551], [7.322, 0.891, 2.392], [9.144, 4.971, 6.312], [10.24, 1.842, 2.234], [8.404, 3.708, 10.5], [5.239, 8.377, 10.517], [5.92, 10.736, 4.232], [2.599, 6.97, 8.812], [3.876, 6.699, 6.106], [7.034, 1.233, 9.39], [10.951, 10.072, 6.372], [9.783, 3.483, 4.268], [3.373, 1.52, 0.102], [7.966, 0.378, 6.408], [0.805, 5.059, 3.192], [9.063, 7.691, 10.187], [1.155, 3.237, 8.3], [10.17, 5.086, 8.915], [10.498, 4.708, 1.163], [10.447, 7.116, 2.306], [3.201, 5.532, 3.843], [0.405, 8.645, 8.691], [4.889, 11.075, 9.731], [4.409, 8.534, 4.266], [2.156, 7.858, 2.678], [6.089, 4.328, 0.884], [0.436, 6.459, 7.448]], "Si": [[5.962, 0.041, 2.56], [10.521, 2.113, 3.855]], "Ta": [[1.848, 2.406, 9.74], [9.068, 8.265, 3.26], [2.918, 1.071, 1.865], [5.229, 1.777, 10.054], [9.744, 3.08, 0.539], [6.544, 2.854, 2.317], [10.884, 8.157, 6.477], [2.222, 3.836, 4.196], [7.461, 5.536, 6.813], [9.86, 0.506, 6.565], [4.996, 9.441, 8.952], [6.518, 1.004, 5.403], [10.426, 11.048, 1.206], [6.805, 4.805, 10.255], [8.329, 11.135, 9.805], [2.414, 6.135, 7.08], [1.572, 9.801, 9.659], [3.25, 5.756, 10.134], [2.997, 7.323, 4.322], [10.465, 6.933, 9.278]], "Zr": [[1.016, 6.408, 1.561], [10.853, 4.244, 7.198], [4.515, 3.288, 7.188], [7.403, 8.42, 11.109], [6.098, 8.701, 5.341], [6.525, 5.989, 2.173], [3.941, 8.739, 1.41], [9.79, 5.045, 3.075]]}}, "structure_relaxed_by_dft": {"cubic_cell_side_angstrom": 10.996, "positions_angstrom": {"O": [[10.318, 1.996, 6.913], [2.511, 9.361, 10.812], [3.693, 3.272, 5.219], [4.8, 5.646, 10.113], [5.784, 2.111, 0.481], [1.351, 0.616, 9.008], [4.727, 7.211, 2.58], [6.863, 2.392, 4.347], [8.226, 3.542, 2.202], [6.626, 4.29, 6.676], [1.069, 0.486, 1.579], [5.736, 4.325, 3.36], [2.498, 4.033, 10.522], [10.227, 7.517, 4.708], [10.07, 0.522, 4.579], [1.457, 4.466, 5.847], [8.461, 9.989, 0.33], [1.807, 7.48, 5.617], [7.485, 8.171, 2.096], [9.259, 7.437, 7.285], [9.901, 9.706, 2.506], [4.808, 1.309, 2.604], [5.776, 3.51, 9.047], [6.986, 6.394, 0.417], [2.764, 6.732, 0.615], [3.029, 9.474, 8.221], [8.091, 8.985, 4.647], [9.451, 10.772, 8.353], [10.995, 10.021, 10.723], [7.105, 6.037, 8.74], [9.131, 1.231, 10.962], [3.428, 4.701, 7.933], [0.556, 6.11, 10.395], [6.975, 9.53, 9.327], [6.753, 6.897, 5.987], [5.675, 9.439, 7.107], [0.242, 2.626, 10.746], [5.293, 1.556, 6.7], [8.063, 6.214, 3.44], [1.112, 2.163, 4.172], [2.753, 2.861, 2.418], [3.302, 10.294, 2.328], [3.579, 2.301, 8.613], [5.63, 9.817, 1.417], [7.215, 0.921, 2.242], [9.2, 5.154, 5.681], [10.098, 1.767, 2.249], [8.305, 3.896, 10.5], [5.03, 8.266, 10.414], [5.918, 10.585, 4.137], [2.687, 6.95, 8.513], [3.853, 6.008, 5.642], [6.889, 1.244, 9.175], [0.036, 9.798, 6.398], [9.805, 3.137, 4.527], [3.231, 1.477, 10.987], [7.913, 0.337, 6.271], [0.589, 4.917, 3.476], [8.994, 7.493, 10.174], [0.951, 3.509, 8.27], [9.474, 5.031, 8.242], [10.438, 4.586, 1.396], [10.337, 7.021, 2.217], [2.897, 5.422, 3.233], [0.328, 8.345, 8.597], [4.761, 10.94, 9.601], [4.367, 8.513, 4.718], [2.073, 7.853, 2.749], [6.023, 4.352, 1.025], [0.456, 6.165, 7.313]], "Si": [[5.891, 0.023, 2.475], [10.553, 1.867, 3.843]], "Ta": [[1.762, 2.48, 9.528], [9.012, 8.151, 3.208], [2.847, 1.064, 1.767], [5.087, 1.816, 9.811], [9.601, 3.1, 0.644], [6.369, 2.846, 2.3], [10.889, 7.896, 6.362], [2.3, 3.75, 4.058], [7.828, 5.716, 6.951], [9.824, 0.298, 6.476], [4.819, 9.322, 8.811], [6.434, 1.003, 5.369], [10.224, 10.934, 1.137], [6.63, 4.873, 10.164], [8.171, 0.01, 9.663], [2.419, 5.928, 6.874], [1.434, 9.757, 9.366], [2.995, 5.757, 10.007], [3.213, 7.187, 4.118], [10.267, 6.697, 9.149]], "Zr": [[1.019, 6.119, 1.77], [10.637, 4.031, 6.743], [4.755, 3.513, 6.967], [7.195, 8.378, 0.069], [6.233, 8.684, 5.389], [6.31, 5.976, 2.35], [3.745, 8.654, 1.282], [9.535, 4.832, 3.451]]}}, "run_times": ["melt and quench on the learned potential PET-MAD-S 1.6 (with VASP's single points, to correct its pressure), 6 runs (100 to 103 atoms): 6,705 to 8,490 s each on 4 vCPUs (AMD EPYC, Intel Xeon).", "r²SCAN+rVV10 relaxation in VASP, 6 runs (100 to 103 atoms): 458 to 1,474 s each on 16 vCPUs (AMD EPYC, Intel Xeon).", "r²SCAN response to a field in VASP, 4 runs (100 to 103 atoms): 1,286 to 2,913 s each on 16 vCPUs (AMD EPYC, Intel Xeon).", "r²SCAN+rVV10 force constants in VASP, 4 runs (100 to 103 atoms): 484 to 1,013 s each on 16 vCPUs (AMD EPYC, Intel Xeon).", "r²SCAN+rVV10 elastic constants in VASP, 6 runs (100 to 103 atoms): 869 to 1,639 s each on 16 vCPUs (AMD EPYC, Intel Xeon).", "HSE06 levels in VASP, 4 runs (100 to 103 atoms): 183 to 316 s each on 16 vCPUs (AMD EPYC, Intel Xeon).", "r²SCAN optical spectrum in VASP, 4 runs (100 to 103 atoms): 562 to 920 s each on 16 vCPUs (AMD EPYC, Intel Xeon)."]}